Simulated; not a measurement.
{"formula": "K3VS4", "space_group": "Pnma", "property": "refractive index and optical absorption", "method": {"name": "r²SCAN+rVV10 by independent particles, moved to HSE06's gap, without excitons, local fields, phonons or spin–orbit coupling", "program": "dft", "known_error": "In our tests on 54 crystals with direct gaps over 1.2 eV, it missed the refractive index measured below the gap by 3% on average, while Abbe numbers were about a quarter too high, and absorption near the edge was often only half the measured."}, "notes": ["The onsets share the error of HSE06's gap. We have no test on such crystals, and in our tests on other compounds of early transition metals HSE06 was usually wider than the measured gap, mostly an edge of absorption, by 0.4 to 1.0 eV.", "The remaining notes are on the crystal's structure and ground state.", "The gap in r²SCAN+rVV10 is typically 20 to 30% too narrow, by our tests."], "structure": {"cell": {"a": 9.075, "b": 10.456, "c": 9.077}, "sites": [["K", "4c", 0.1398, 0.25, 0.0886], ["K", "8d", 0.0507, 0.5437, 0.2924], ["V", "4c", 0.2163, 0.25, 0.5165], ["S", "4c", -0.0024, 0.25, 0.4232], ["S", "4c", 0.199, 0.25, 0.752], ["S", "8d", 0.1692, 0.5805, 0.9494]], "relaxed_in": "r²SCAN+rVV10", "starting_structure": "a measured one from the Crystallography Open Database"}, "values": {"refractive_index_at_long_wavelengths": 2.17, "electronic_permittivity": 4.71, "refractive_index_at_589_nm": 2.39, "refractive_index_at_589_nm_by_polarisation": {"along a": 2.38, "along b": 2.42, "along c": 2.36}, "birefringence_at_long_wavelengths": 0.038, "birefringence_at_589_nm": 0.056, "abbe_number": null, "onset_of_direct_absorption_at_1_per_μm_eV": 2.79, "onset_above_band_gap_eV": 0.19, "onset_of_direct_absorption_at_10_per_μm_eV": 2.92, "direct_absorption_at_589_nm_per_μm": 0, "efficiency_of_an_ideal_solar_cell_0.5_μm_thick_by_direct_absorption_percent": 7.0}, "ground_state": {"method": "r²SCAN+rVV10", "program": "dft", "energy_above_hull_meV_per_atom": 0, "magnetic_order": "none"}, "notes_on_the_results": {"notes": ["Every transition is moved up by 0.75 eV, which makes the least direct gap 2.60 eV, as in HSE06. That is also its band gap.", "The transition across r²SCAN+rVV10's least direct gap, at Γ, is forbidden or nearly so: its Kane energy 2|p|²/m is under 0.01 eV. The first transition at that point whose mean Kane energy is 1 eV or more lies 1.13 eV higher.", "The polarisations' onsets lie close together: their spread, from where one reaches 1 per μm to where all do, is 0.06 eV.", "Up to 10 eV, the mean ε₂, smoothed, has peaks of 6.7 at 3.2 eV, 5.7 at 4.2 eV, 4.5 at 5.4 eV and 3.9 at 9.0 eV.", "The mean index rises by 0.2735 from 656 to 486 nm, for an Abbe number of 5.1, which doesn't count, since the crystal absorbs at or near those wavelengths.", "Sunlight (AM1.5G) offers 5.1 mA/cm² above the band gap of 2.60 eV, of which a film 500 nm thick on a mirror, with no reflection at its front, absorbs 3.3. With only the radiative loss of a perfect absorber with that gap, a film's efficiency would be 7.0%."]}, "run_times": {"this_property": ["HSE06 single point with band energies (32 atoms, 8 k-points, bands at 4 k-points): 35 s on 32 vCPUs (AMD EPYC).", "r²SCAN+rVV10 single point with independent-particle optics, 2 runs (32 atoms, 3×3×3 k-mesh): 36 s (1 k-point for the optics, 77 empty bands) and 7.7 min (174 empty bands) on 16 vCPUs (AMD EPYC).", "Together these used 2.5 vCPU-hours."]}}